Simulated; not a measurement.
{"formula": "Sc2RhIn", "space_group": "P4/mmm", "property": "orbital make-up of the electronic states", "method": {"name": "r²SCAN, with Löwdin's projections of the states", "program": "our DFT code", "known_error": "In our tests on 61 crystals, our DFT code and VASP agreed within 0.05 eV on a centre and 1 point on a share nine times in ten, but another choice of orbitals often changes a share by 10 to 60% of itself, and typically moves a centre by 0.1 eV, or by 0.3 for an early metal's d and 0.7 for a metal's p."}, "notes": ["Our DFT code projects the states on free atoms' orbitals, made orthogonal by Löwdin's method, and our own script averages over energy, so counts and shares are approximate.", "A shell's centre is the mean energy of the middle 80% of its filled states, over all its element's atoms, and its marks are the means around their 10% and 90% points. Its count includes its share of the bonds, so a formally empty shell has one too.", "Energies are from the Fermi level, and states are counted down to −12 eV, or −17 for Sc 3d, In 5s and In 5p. A shell may have gaps between its marks, so its centre is a mean and needn't be a level. Weight in a distant band can pull a mark far out, and the centre too.", "Densities of states are of both spins, and are converged to about 5%, except beside narrow peaks and in dips. Those at the Fermi level are averaged over about 0.1 eV, so beside a steep edge they take in its tail.", "The rest of the states lies in shells that aren't named, such as most elements' outer s, or in no orbital, as between the atoms. Most metals' empty p shells aren't projected on, so their neighbours' counts and shares take in part of that weight.", "The d shell of Sc is wide enough to take in part of the neighbours' states, so its weight in the filled states and at the Fermi level can be too high.", "These states are calculated without spin–orbit coupling, which would split In 5p."], "structure": {"cell": {"a": 3.208, "c": 7.611}, "sites": [["Sc", "2g", 0, 0, 0.2118], ["Rh", "1c", 0.5, 0.5, 0], ["In", "1d", 0.5, 0.5, 0.5]], "relaxed_in": "r²SCAN", "starting_structure": "a calculated one, made by putting other elements into a structure from the Materials Project or the Crystallography Open Database and relaxing it with the learned potential PET-OMat"}, "values": {"filled_shells": {"Sc 3d": {"electrons_per_atom": 1.8, "centre_eV": -2.37, "lower_mark_eV": -4.5, "upper_mark_eV": -0.5}, "Rh 4d": {"electrons_per_atom": 8.4, "centre_eV": -3.11, "lower_mark_eV": -4.1, "upper_mark_eV": -1.9}, "In 5s": {"electrons_per_atom": 1.2, "centre_eV": -5.96, "lower_mark_eV": -8.3, "upper_mark_eV": -2.6}, "In 5p": {"electrons_per_atom": 2.5, "centre_eV": -2.66, "lower_mark_eV": -6.3, "upper_mark_eV": -0.7}}, "states_at_the_fermi_level_per_eV_per_atom": 0.62, "mean_states_per_eV_per_atom_in_ranges_from_the_fermi_level": {"−1.5 to 0 eV": 0.46, "−0.3 to 0 eV": 0.38, "0 to 0.3 eV": 0.93, "0 to 1.5 eV": 1.04}, "shares_at_the_fermi_level_percent": {"Sc 3d": 54, "Rh 4d": 24, "In 5p": 12, "In 5s": 2, "the rest": 9}, "states_at_the_fermi_level_per_eV_per_atom_of_its_element": {"Sc 3d": 0.67, "Rh 4d": 0.59, "In 5s": 0.045, "In 5p": 0.29}}, "ground_state": {"method": "r²SCAN", "program": "our DFT code", "energy_above_hull_meV_per_atom": 30, "magnetic_order": "none"}, "notes_on_the_results": {"notes": ["Within 1.5 eV of the Fermi level the density of states, per eV and atom and averaged over about 0.1 eV, is highest (1.63) at the upper end of that range. Within 1.5 eV of the Fermi level it is lowest (0.33) at −0.45 eV."]}, "run_times": {"this_property": ["Our DFT code, r²SCAN single point with density of states (4 atoms, 605 k-points, 3,600-point k-mesh for the density of states): 18 s on 4 vCPUs (AMD EPYC)."]}}